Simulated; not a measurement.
{"formula": "Sr3TaAs3O", "space_group": "Pnma", "property": "lattice thermal conductivity", "of": {"temperature_K": 300}, "method": {"name": "the phonons' Boltzmann equation with three-phonon, four-phonon and isotope scattering, and wave-like tunnelling between branches, on forces from r²SCAN+rVV10", "program": "The DFT code, phono3py 4.13 and FourPhonon 1.3, with our own scripts for the force constants", "known_error": "In our test of r²SCAN near 300 K on 44 crystals that are bonded in three dimensions, it lay typically 13% above single crystals' measured values and 50% above polycrystals', and one in ten was off by a factor of 2."}, "notes": ["The conductivity is a mean over directions, for the perfect lattice as it is at 0 K, whether or not that survives to this temperature.", "The force constants were fitted to the forces in 46 randomly displaced supercells, with Born charges found by perturbation theory with r²SCAN.", "The strongest bonds set the cubic forces' share, which says little of a loosely held atom.", "The carriers' medians are weighted by the heat that each mode carries, and that of the free path needn't be the product of the other two. These medians follow whichever modes still carry the heat, so more scattering can raise them.", "Branches are counted from the lowest at each wavevector.", "The phonons' mesh has 225 wavevectors, and a listed mode's share of the heat is that of all its equivalent wavevectors together. The modes nearest Γ also stand for the longer waves that the mesh misses, so their shares, and those of the lowest frequencies, depend on the mesh.", "Tunnelling between branches is in the conductivity, and is left out of the shares of the heat and of the medians.", "An element's sites are numbered in the order in which the structure lists them.", "Wavevectors q are in the reciprocal axes of the conventional cell.", "The values leave out spin–orbit coupling.", "The remaining notes are on the crystal's structure and ground state.", "The gap in r²SCAN+rVV10 is typically 20 to 30% too narrow, by our tests."], "structure": {"cell": {"a": 6.392, "b": 10.68, "c": 12.94}, "sites": [["Sr", "4c", 0.2321, 0.25, 0.1287], ["Sr", "8d", 0.2471, 0.5436, 0.3717], ["Ta", "4c", 0.1584, 0.25, 0.5488], ["As", "4c", 0.2366, 0.25, 0.3642], ["As", "8d", 0.2378, 0.5481, 0.1238], ["O", "4c", 0.3657, 0.25, 0.9456]], "relaxed_in": "r²SCAN+rVV10", "starting_structure": "a measured one from the Crystallography Open Database"}, "values": {"conductivity_W_per_m_K": 3.5, "conductivity_by_axis_W_per_m_K": {"a": 4.3, "b": 3.9, "c": 2.3}, "isotopically_pure_conductivity_W_per_m_K": 3.5, "conductivity_in_100_nm_grains_W_per_m_K": 2.2, "conductivity_by_axis_within_one_100_nm_grain_W_per_m_K": {"a": 2.8, "b": 2.6, "c": 1.3}, "frequency_below_which_heat_is_carried_in_100_nm_grains_cm-1": {"50%": 50, "90%": 97}, "percent_of_heat_by_the_lowest_three_branches_in_100_nm_grains": 40, "lattice_thermal_diffusivity_mm2_per_s": 2.5, "isochoric_heat_capacity_MJ_per_m3_K": 1.39, "heat_carriers": {"median_free_path_nm": 34, "median_speed_km_per_s": 1.9, "median_lifetime_ps": 15, "percent_of_heat_capacity_that_carries_half_the_heat": 1.5}, "frequency_below_which_heat_is_carried_cm-1": {"50%": 37, "90%": 87}, "percent_of_heat_by_frequency_cm-1": {"0 to 20": 22, "20 to 40": 31, "40 to 60": 23, "60 to 80": 11, "80 to 100": 7, "100 to 120": 3, "over 120": 3}, "percent_of_heat_by_branch": {"1": 26, "2": 18, "3": 11, "4": 9, "5": 5, "6": 2, "7 to 96": 28}, "modes_that_carry_the_most_heat": [{"branch": 1, "at": "q = (1/9, 0, 0)", "equivalent_wavevectors": 2, "frequency_cm-1": 11, "speed_km_per_s": 1.9, "lifetime_ps": 360, "percent_of_heat": 3.1}, {"branch": 2, "at": "q = (0, 0, 1/5)", "equivalent_wavevectors": 2, "frequency_cm-1": 10, "speed_km_per_s": 2.0, "lifetime_ps": 390, "percent_of_heat": 3.0}, {"branch": 2, "at": "q = (1/9, 0, 0)", "equivalent_wavevectors": 2, "frequency_cm-1": 12, "speed_km_per_s": 2.0, "lifetime_ps": 260, "percent_of_heat": 2.5}, {"branch": 2, "at": "q = (0, 1/5, 0)", "equivalent_wavevectors": 2, "frequency_cm-1": 12, "speed_km_per_s": 2.0, "lifetime_ps": 220, "percent_of_heat": 2.4}, {"branch": 1, "at": "q = (1/9, 0, 1/5)", "equivalent_wavevectors": 4, "frequency_cm-1": 14, "speed_km_per_s": 1.8, "lifetime_ps": 200, "percent_of_heat": 2.4}, {"branch": 4, "at": "q = (1/9, 1/5, 1/5)", "equivalent_wavevectors": 8, "frequency_cm-1": 37, "speed_km_per_s": 3.6, "lifetime_ps": 25, "percent_of_heat": 2.3}, {"branch": 1, "at": "q = (0, 0, 1/5)", "equivalent_wavevectors": 2, "frequency_cm-1": 9, "speed_km_per_s": 1.6, "lifetime_ps": 420, "percent_of_heat": 2.1}, {"branch": 1, "at": "q = (0, 1/5, 1/5)", "equivalent_wavevectors": 4, "frequency_cm-1": 16, "speed_km_per_s": 1.9, "lifetime_ps": 140, "percent_of_heat": 2.1}], "heat_capacity_weighted_anharmonic_linewidth_percent_of_frequency": 1.2, "cubic_forces_at_classical_thermal_displacements_percent_of_harmonic": 17, "four_phonon_percent_of_heat_carrying_phonons_scattering": 6, "tunnelling_percent_of_conductivity": 4}, "ground_state": {"method": "r²SCAN+rVV10", "program": "dft", "energy_above_hull_meV_per_atom": 0, "magnetic_order": "none"}, "notes_on_the_results": {"notes": ["The conductivity would be 7% higher without four-phonon scattering, and 1% lower in the relaxation-time approximation.", "Our own correction for the longest sound waves, which phono3py's mesh samples poorly, gives 12% of the conductivity.", "The grains' walls are taken to scatter every phonon. The conductivity in grains includes 0.16 W/(m K) of tunnelling, which was calculated again with the walls' scattering added to the modes' widths. The values by axis within one grain include tunnelling.", "Tunnelling isn't calculated again for the mean values without four-phonon scattering and with one isotope of each element, but is held at 0.16 W/(m K).", "By the fitted force constants, the lowest optical mode at Γ is 24 cm⁻¹, moving the atoms mostly along b, with 38% of its kinetic energy on As (31% on As2), 36% on Sr (27% on Sr2) and 23% on Ta; and the lowest mode of the waves that double the cell, at q = (0, 0, 1/2), is 19 cm⁻¹, moving the atoms mostly along b, with 37% of its kinetic energy on Sr (26% on Sr2 and 12% on Sr1), 34% on As (25% on As2) and 26% on Ta. Under 40 cm⁻¹ the fit can be off by tens of cm⁻¹, and can hide a weak instability. A mode can be low because its atoms are heavy, so these shares needn't show which atom is held most loosely.", "A separate calculation of its harmonic spectrum, by frozen waves, found no imaginary mode at its own wavevectors."]}, "run_times": {"this_property": ["Drawing of randomly displaced supercells: 2 s on 4 vCPUs (Intel Xeon).", "r²SCAN+rVV10 single point, 50 runs: from 19 s (128 atoms, 1 k-point) to 2.9 min (160 atoms, 2×2×2 k-mesh) on 16 vCPUs (AMD EPYC), summing to 39 min.", "r²SCAN DFPT permittivity and Born charges with their ground state (32 atoms, 24 k-points, further k-points of its own for the field's response): 85 s on 16 vCPUs (AMD EPYC).", "phono3py and FourPhonon, phonon Boltzmann transport with three-phonon scattering and randomly sampled four-phonon processes, after a fit of force constants to given forces (32 atoms, 225 three-phonon q-points): 5.7 min on 16 vCPUs (AMD EPYC).", "Together these used 12 vCPU-hours."]}}